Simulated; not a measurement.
{"material": "amorphous Si₆₄C₂₉N₇ at 2.428 g/cm³", "family": "covalent amorphous films", "design": {"base": "Si", "second": "N", "second_percent": 7, "third": "C", "third_percent": 29, "fourth": null, "fourth_percent": 0, "packing": 96}, "nominal_atomic_percent": {"C": 29.0, "N": 7.0, "Si": 64.0}, "method": "One cell of this glass, which learned potentials quenched from the melt and DFT then relaxed. One cell's values scatter about the glass's. Springs hindered gas molecules from forming while it was hot, and where there is Si they also hinder any O from bonding to C or H. The density is an input. So fast a quench leaves far more dangling bonds than a real film has, and the composition may really crystallise or unmix. VASP then calculated the cells in r²SCAN+rVV10 at one k-point, without spin. A cell counts as relaxed if no force is over 0.15 eV/Å. A learned potential proposes how the ions follow a strain or a field, and directions in which it slides are pinned. That can leave one cell's modulus a fifth too high. The moduli are Voigt's averages, an upper bound. Neighbours are counted within 0.4 Å of the sum of their covalent radii but not across four-membered rings, and their means are over the atoms other than hydrogen. The mean bond length averages each kind of bond's median, and leaves out bonds to hydrogen. The formation energy is from the elements' crystals and molecules, whose runs had their own cutoff and k-meshes, with no correction. The electrons' responses are plain r²SCAN's. The spectrum is of independent electrons on a finer mesh, with the empty bands raised by HSE06's shift. The index is at 633 nm, from ε∞ in a finite field, with that spectrum's dispersion. A defect's absorption can pull a cell's index below √ε∞.", "check_against_measurements": {"summary": "Against measurements on deposited films, at their measured densities, this method's mean error, and its root-mean-square error in a change, were: Young's modulus 15% high and 31% (9 cases, and 4 with no value); index 31% high and 76% (10 cases, and 7 with no value); dielectric constant κ 4% low and 23% (13 cases, and 1 with no value). Over amorphous materials of all sorts, they were 1% high and 2% for 50 bond lengths, and 1% high and 13% for 53 coordination numbers. The index did no better than predicting no change. No formation energy or thermal conductivity was compared.", "properties": {"Young's modulus": {"bar": "missed, with an error in a change of 31%, against a bar of 22% and 143% for predicting no change", "least_change_taken_as_resolved": "37%"}, "dielectric constant κ": {"bar": "missed, with an error in a change of 23%, against a bar of 15% and 40% for predicting no change", "least_change_taken_as_resolved": "27%"}, "mean bond length": {"bar": "missed, with an error in a change of 2.7% among films, against a bar of 2% and 22% for predicting no change", "least_change_taken_as_resolved": "4%"}, "mean coordination number": {"bar": "missed, with an error in a change of 13% (15% among films), against a bar of 10% and 69% for predicting no change", "least_change_taken_as_resolved": "17%"}}, "failed": {"refractive index": "an error in a change of 76%, against a bar of 3.5% and 18% for predicting no change"}}, "atoms_in_the_cell": {"C": 29, "N": 8, "Si": 65}, "density_g_per_cm3": 2.428, "youngs_modulus_gpa": 165.207, "mean_coordination": 3.784, "mean_bond_length_angstrom": 2.043, "formation_energy_ev_per_atom": 0.12, "pressure_gpa": -6.211, "static_dielectric_constant": 13.673, "refractive_index": 3.413, "bulk_modulus_gpa": 87.986, "shear_modulus_gpa": 69.587, "electronic_dielectric_constant": 9.779, "hse06_gap_between_levels_at_gamma_ev": 1.162, "failures": [], "structure_from_the_learned_potential": {"cubic_cell_side_angstrom": 11.606, "positions_angstrom": {"C": [[11.311, 2.8, 8.881], [11.238, 4.545, 11.423], [0.224, 1.652, 0.678], [4.525, 8.317, 9.994], [9.737, 2.18, 6.29], [1.83, 6.581, 10.903], [4.495, 5.276, 9.857], [11.482, 0.294, 7.382], [2.597, 1.287, 8.23], [7.113, 7.029, 11.231], [9.729, 9.819, 8.759], [11.275, 0.773, 4.105], [0.161, 10.472, 10.949], [4.033, 3.393, 6.414], [1.388, 2.333, 5.615], [10.166, 7.215, 10.43], [2.486, 9.009, 0.536], [11.127, 9.093, 4.21], [8.739, 4.415, 10.381], [2.369, 10.881, 4.69], [2.205, 1.891, 2.988], [1.777, 8.094, 5.9], [4.291, 6.474, 1.089], [4.374, 9.372, 6.749], [2.294, 5.306, 7.954], [10.812, 5.989, 3.207], [11.12, 7.154, 7.298], [2.16, 3.322, 10.513], [8.14, 6.238, 8.131]], "N": [[9.32, 10.898, 5.844], [8.928, 9.546, 11.564], [1.119, 5.174, 5.591], [0.939, 10.799, 2.156], [9.334, 0.614, 10.907], [11.243, 8.36, 1.369], [2.641, 0.468, 0.338], [1.781, 7.368, 2.831]], "Si": [[1.49, 0.786, 1.718], [1.626, 11.358, 7.866], [9.935, 1.529, 0.734], [5.214, 4.859, 6.366], [0.618, 10.727, 3.863], [0.752, 9.617, 0.893], [10.823, 8.255, 8.908], [2.642, 8.303, 10.413], [8.598, 0.888, 5.476], [0.959, 3.392, 0.342], [0.991, 0.551, 10.921], [9.748, 8.133, 0.509], [2.686, 1.178, 4.703], [4.875, 8.133, 8.028], [3.633, 10.463, 0.872], [9.361, 9.913, 4.354], [8.436, 6.245, 10.047], [4.045, 2.291, 7.962], [5.11, 3.439, 9.869], [10.435, 10.432, 7.111], [7.414, 4.581, 7.441], [6.508, 11.409, 8.73], [9.347, 5.227, 2.342], [4.344, 5.068, 2.285], [9.552, 0.525, 3.229], [5.158, 6.695, 11.026], [2.657, 7.273, 1.234], [5.788, 3.737, 3.636], [8.36, 1.16, 9.495], [7.4, 8.945, 10.865], [2.629, 9.803, 6.32], [9.363, 4.004, 5.913], [2.571, 5.093, 9.907], [0.642, 2.505, 3.864], [5.493, 10.038, 5.443], [4.707, 6.184, 4.379], [9.914, 5.747, 7.594], [11.532, 8.595, 6.001], [3.521, 2.381, 11.484], [4.115, 5.922, 8.071], [9.91, 10.594, 10.555], [7.222, 7.741, 7.367], [9.569, 3.925, 0.408], [0.036, 6.201, 10.903], [10.522, 4.264, 9.532], [7.425, 8.597, 5.087], [1.043, 9.646, 9.44], [11.599, 7.621, 2.944], [7.469, 3.337, 9.525], [4.776, 2.129, 5.226], [2.766, 3.352, 1.929], [11.426, 1.371, 5.883], [2.133, 3.911, 6.409], [6.298, 0.567, 6.32], [2.792, 7.79, 4.233], [7.885, 9.517, 8.624], [7.926, 6.918, 1.419], [11.447, 4.8, 4.419], [3.768, 10.014, 3.651], [1.359, 2.17, 9.295], [5.293, 9.976, 10.673], [6.895, 6.844, 3.656], [1.256, 6.463, 6.822], [10.243, 1.636, 8.043], [7.912, 4.664, 4.072]]}}, "structure_relaxed_by_dft": {"cubic_cell_side_angstrom": 11.606, "positions_angstrom": {"C": [[11.289, 2.807, 8.897], [11.232, 4.572, 11.423], [0.213, 1.66, 0.687], [4.534, 8.337, 9.998], [9.723, 2.181, 6.288], [1.845, 6.598, 10.944], [4.48, 5.29, 9.86], [11.466, 0.305, 7.372], [2.594, 1.256, 8.271], [7.124, 7.032, 11.241], [9.713, 9.82, 8.745], [11.262, 0.787, 4.089], [0.163, 10.473, 10.933], [4.018, 3.381, 6.449], [1.395, 2.323, 5.614], [10.177, 7.208, 10.415], [2.503, 9.026, 0.535], [11.131, 9.092, 4.191], [8.719, 4.411, 10.402], [2.38, 10.868, 4.668], [2.213, 1.894, 2.984], [1.787, 8.097, 5.89], [4.318, 6.489, 1.119], [4.37, 9.397, 6.747], [2.253, 5.302, 7.962], [10.877, 5.972, 3.156], [11.105, 7.14, 7.267], [2.151, 3.328, 10.518], [8.107, 6.23, 8.138]], "N": [[9.313, 10.87, 5.839], [8.928, 9.547, 11.552], [1.218, 5.178, 5.523], [0.934, 10.803, 2.141], [9.333, 0.602, 10.884], [11.267, 8.343, 1.333], [2.648, 0.489, 0.324], [1.788, 7.382, 2.826]], "Si": [[1.478, 0.793, 1.719], [1.612, 11.349, 7.842], [9.929, 1.517, 0.71], [5.196, 4.854, 6.418], [0.626, 10.728, 3.849], [0.768, 9.63, 0.868], [10.815, 8.244, 8.887], [2.653, 8.323, 10.405], [8.598, 0.864, 5.49], [0.954, 3.407, 0.349], [0.953, 0.561, 10.922], [9.752, 8.135, 0.489], [2.701, 1.157, 4.702], [4.848, 8.151, 8.015], [3.636, 10.504, 0.867], [9.35, 9.904, 4.335], [8.433, 6.248, 10.049], [3.979, 2.324, 8.028], [5.083, 3.447, 9.91], [10.434, 10.434, 7.108], [7.323, 4.549, 7.522], [6.515, 11.403, 8.737], [9.373, 5.17, 2.335], [4.365, 5.067, 2.287], [9.538, 0.521, 3.219], [5.17, 6.714, 11.031], [2.662, 7.282, 1.22], [5.805, 3.8, 3.7], [8.358, 1.173, 9.483], [7.388, 8.954, 10.86], [2.629, 9.817, 6.319], [9.102, 3.951, 6.119], [2.554, 5.091, 9.924], [0.664, 2.462, 3.865], [5.506, 10.035, 5.441], [4.714, 6.188, 4.398], [9.891, 5.718, 7.561], [11.534, 8.584, 5.987], [3.494, 2.35, 11.478], [4.08, 5.949, 8.072], [9.918, 10.585, 10.531], [7.193, 7.729, 7.371], [9.574, 3.897, 0.397], [0.039, 6.258, 11.019], [10.485, 4.28, 9.507], [7.424, 8.581, 5.076], [1.048, 9.646, 9.413], [0.009, 7.656, 2.932], [7.422, 3.328, 9.585], [4.769, 2.122, 5.257], [2.777, 3.353, 1.916], [11.408, 1.385, 5.877], [2.133, 3.888, 6.425], [6.325, 0.548, 6.294], [2.808, 7.804, 4.224], [7.87, 9.495, 8.621], [7.966, 6.863, 1.408], [0.21, 4.839, 4.142], [3.807, 10.023, 3.637], [1.327, 2.16, 9.319], [5.294, 10.008, 10.682], [6.932, 6.8, 3.671], [1.265, 6.475, 6.809], [10.233, 1.634, 8.053], [7.984, 4.643, 4.122]]}}, "run_times": ["melt and quenches on learned NEPs in LAMMPS, and an anneal on PET-MAD-S 1.6, 6 runs (98 to 102 atoms): 3,094 to 6,412 s each on 4 vCPUs (AMD EPYC, Intel Xeon).", "r²SCAN+rVV10 relaxation in VASP, 6 runs (98 to 102 atoms): 546 to 1,542 s each on 16 vCPUs (AMD EPYC, Intel Xeon).", "r²SCAN response to a field in VASP, 3 runs (98 to 102 atoms): 1,518 to 3,405 s each on 16 vCPUs (AMD EPYC).", "r²SCAN+rVV10 force constants in VASP, 3 runs (98 to 102 atoms): 389 to 747 s each on 16 vCPUs (Intel Xeon).", "r²SCAN+rVV10 elastic constants in VASP, 6 runs (98 to 102 atoms): 754 to 1,450 s each on 16 vCPUs (AMD EPYC, Intel Xeon).", "HSE06 levels in VASP, 4 runs (98 to 102 atoms): 106 to 171 s each on 16 vCPUs (AMD EPYC).", "r²SCAN optical spectrum in VASP, 4 runs (98 to 102 atoms): 412 to 1,102 s each on 16 vCPUs (AMD EPYC).", "r²SCAN response to a field in VASP, with no result: 82 s on 16 vCPUs (AMD EPYC)."]}